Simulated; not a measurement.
{"material": "amorphous Si₆₇Ba₃₃ oxide", "nominal_atomic_percent": {"Ba": 12.36, "O": 62.55, "Si": 25.09}, "how_its_cells_were_made": "The learned potential PET-MAD-S 1.6 cooled 6 melts of about 100 atoms (starting temperature 4000 to 4300 K) at 88 to 95 K/ps, with its pressure corrected to DFT's, to 45% of their starting temperature, and then to 300 K in a few ps. VASP, in r²SCAN+rVV10 without spin, then relaxed each glass's atoms and volume at 0 K. Springs kept the hot anions from pairing. So fast a quench leaves more disorder than a real glass has, and the composition may really crystallise or unmix.", "cell": "Number 1 of 6. One cell's values scatter about the glass's.", "atoms_in_the_cell": {"Ba": 12, "O": 62, "Si": 25}, "structure": {"method": "A learned potential's quench, last relaxed in r²SCAN+rVV10 by our DFT code.", "cubic_cell_side_angstrom": 11.419, "positions_angstrom": {"Ba": [[7.14, 2.3, 8.2], [2.26, 3.27, 0.69], [5.93, 0.91, 3.89], [0.01, 7.58, 1.93], [5.76, 10.4, 0.29], [7.11, 5.7, 11.34], [2.61, 5.36, 4.97], [6.65, 9.55, 7.63], [5.04, 8.28, 3.49], [9.19, 1.95, 0.89], [9.58, 4.73, 6.52], [11.28, 5.31, 10.34]], "O": [[3.27, 4.97, 2.47], [1.88, 0.15, 0.84], [2.15, 10.19, 5.54], [2.51, 9.37, 10.99], [4.57, 1.6, 11.19], [2.43, 7.12, 7.2], [4.82, 10.65, 5.76], [8.07, 4.02, 1.76], [7.18, 8.48, 10.37], [5.09, 7.27, 7.4], [0.41, 5.92, 3.84], [4.06, 10.75, 2.28], [3.59, 9.45, 7.69], [11.37, 4.68, 1.49], [7.08, 7.69, 4.78], [4.29, 2.41, 8.77], [0.23, 5.7, 7.74], [0.59, 1.76, 8.17], [9.08, 8.59, 3.15], [10.14, 0.37, 5.36], [6.91, 10.06, 2.65], [2.59, 7.91, 4.23], [11.39, 8.18, 6.98], [1.79, 6.87, 0.16], [2.45, 4.18, 9.72], [9.63, 7.11, 5.23], [1.16, 3.45, 3.55], [1.12, 1.78, 5.53], [6.59, 1.35, 1.3], [9.81, 3.27, 8.58], [2.85, 0.34, 9.84], [5.38, 5.37, 5.66], [11.39, 2.7, 10.66], [5.49, 0.1, 9.21], [7.64, 4.5, 4.55], [8.7, 9.7, 0.74], [9.49, 7.31, 11.18], [10.74, 10.8, 7.72], [9.46, 9.62, 9.69], [9.99, 4.05, 3.71], [9.89, 0.87, 9.65], [2.5, 3.25, 7.15], [2.83, 0.58, 7.14], [1.59, 10.0, 2.93], [0.43, 10.68, 10.18], [4.38, 4.89, 8.01], [6.92, 3.01, 10.68], [6.1, 2.78, 5.87], [3.61, 7.56, 9.56], [11.11, 1.4, 3.26], [5.32, 3.81, 3.57], [8.43, 1.75, 3.77], [9.3, 9.46, 6.07], [1.04, 7.79, 9.29], [2.33, 1.14, 3.2], [8.67, 6.2, 2.98], [5.69, 6.11, 2.06], [7.06, 5.33, 7.79], [0.07, 8.89, 4.53], [9.47, 11.05, 2.76], [5.1, 3.74, 1.0], [8.18, 0.12, 7.19]], "Si": [[4.3, 1.06, 9.66], [2.54, 11.18, 2.31], [10.49, 10.8, 9.32], [8.71, 8.68, 10.83], [3.41, 10.6, 6.49], [1.07, 1.88, 3.93], [1.68, 9.19, 4.37], [1.75, 1.79, 7.04], [4.84, 4.77, 2.28], [3.34, 3.74, 8.5], [10.83, 2.23, 9.24], [8.45, 7.39, 4.08], [5.9, 2.45, 0.36], [0.01, 4.58, 3.08], [0.88, 7.13, 7.79], [9.69, 0.82, 3.87], [9.55, 10.99, 6.62], [2.24, 7.83, 10.43], [1.9, 10.86, 10.79], [8.53, 4.58, 3.16], [3.67, 7.85, 7.96], [6.12, 4.06, 4.96], [8.45, 9.86, 2.36], [5.6, 5.67, 7.27], [10.48, 8.41, 5.7]]}}, "density": {"method": "The volume that VASP's r²SCAN+rVV10 gave after the learned potential's quench.", "known_error": "It was 4% from the measured density (root mean square) in 45 oxide glasses and dense films.", "g_per_cm3": 3.73}, "thermal_conductivity": {"method": "Calculated by the harmonic theory of Allen and Feldman, in r²SCAN+rVV10 without spin, by our plane-wave PAW DFT code. That relaxed the cell's atoms again at its volume, to 0.003 eV/Å, and found its force constants by perturbation theory, at 500 eV and Γ. They were interpolated to 4×4×4 wavevectors, with the long-ranged forces of the Born charges. A mode's diffusivity sums its couplings to the others by the heat flux, and we gave that sum's delta function a Gaussian's standard deviation of 1.3 meV, which is four spacings of the lower half of the modes. The modes have Bose–Einstein statistics, and the structure is frozen at every temperature. Anharmonicity, the long free paths of sound waves, any electrons' heat and a film's interfaces are left out.", "known_error": "It usually reads low, and it failed its check on films. For about 55 bulk oxide glasses at room temperature, it gave a median 0.8 of the measured value, and 0.65 to 1.1 for eight in ten. About a quarter of those were measured as diffusivities, which we multiplied by our own heat capacities. For 19 oxide and nitride films the median was 0.8 too, but that range was 0.5 to 1.6, and it predicted the changes between one laboratory's films no better than assuming none. In–Zn and In–Ga–Zn oxides read 0.45 to 0.75, and no oxide of Hf or Zr could be checked. Other temperatures are nearly unchecked, and the cold values can be much lower still, as Si₃N₄'s was at 100 K.", "at_300_k_w_per_m_k": 0.567, "along_x_y_and_z_at_300_k_w_per_m_k": [0.48, 0.593, 0.627], "by_temperature_w_per_m_k": {"100 K": 0.312, "150 K": 0.408, "200 K": 0.477, "250 K": 0.528, "300 K": 0.567, "400 K": 0.622, "500 K": 0.657, "600 K": 0.68}}, "dielectric_response": {"method": "Perturbation theory in r²SCAN+rVV10 by our DFT code, on a shifted 2×2×2 mesh, with the ions' part from the harmonic modes at Γ. One soft mode can dominate that part in a cell.", "known_error": "These weren't themselves checked against measurements. In 356 oxide cells both constants were a median 2% above those of a method in VASP, whose static constant erred by about 25% against measured oxides. That one was 1.6 to 1.8 times too high for five of nine films with much La or Zr, and only 0.4 to 0.6 of the four highest measured constants, those of Nb₂O₅, SrTa₂O₆, LaLuO₃ and a bismuth borate.", "electronic_dielectric_constant": 2.67, "static_dielectric_constant": 8.83, "mean_born_charges_e": {"Ba": 2.61, "O": -1.79, "Si": 3.18}}, "run_times": ["r²SCAN+rVV10 relaxation, perturbation theory with a field and Allen–Feldman sums in our DFT code (99 atoms): 477 s on 16 vCPUs (AMD EPYC)."]}